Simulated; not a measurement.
{"formula": "ScPd6Al5", "space_group": "Cmmm", "property": "plasma frequency and Fermi velocity", "method": {"name": "r²SCAN", "program": "The DFT code and BoltzTraP2 26.3.1", "known_error": "In our tests on 28 metals, its plasma frequencies missed the measured ones by 13% in the median and were mostly too high, most of all in the magnets Fe and FeSn, at 1.7 and 2.6 times the measured."}, "notes": ["BoltzTraP2 interpolated the bands from 1296 irreducible k-points. The sums over the Fermi surface are at 300 K, without spin–orbit coupling. The plasma frequency is Drude's, unscreened. All electrons are taken to have one mean free path λ, which isn't calculated. Correlations that make electrons heavier are left out."], "structure": {"cell": {"a": 4.374, "b": 13.081, "c": 6.208}, "sites": [["Sc", "2a", 0, 0, 0], ["Pd", "4l", 0, 0.5, 0.2607], ["Pd", "8n", 0, 0.1714, 0.2575], ["Al", "2d", 0, 0, 0.5], ["Al", "4i", 0, 0.3315, 0], ["Al", "4j", 0, 0.3368, 0.5]], "relaxed_in": "r²SCAN", "starting_structure": "a calculated one from the Alexandria database"}, "values": {"plasma_frequency_eV": 5.54, "rms_fermi_velocity_1e5_m_per_s": 7.12, "resistivity_times_mean_free_path_1e-16_ohm_m2": 11.8, "lowest_plasma_frequency_eV": 5.17, "highest_plasma_frequency_eV": 6.17, "resistivity_times_mean_free_path_along_best_axis_1e-16_ohm_m2": 9.99, "resistivity_times_mean_free_path_along_worst_axis_1e-16_ohm_m2": 13.1}, "ground_state": {"method": "r²SCAN", "program": "dft", "energy_above_hull_meV_per_atom": 33, "magnetic_order": "none"}, "notes_on_the_results": {"notes": ["The plasma frequency is 6.17 eV along a, 5.22 along c and 5.17 along b, with a root mean square of 5.54. On their own k-mesh, these sums have 0.34 states per eV and atom at the Fermi level.", "The resistivity times λ is 9.99 × 10⁻¹⁶ Ω m² along a, 12.8 along b and 13.1 along c, with a harmonic mean of 11.8."]}, "run_times": {"this_property": ["r²SCAN single point with band energies, 8 runs (12 atoms, 270 k-points): from 11 s (bands at 88 k-points) to 18 s (bands at 648 k-points) on 16 vCPUs (AMD EPYC), summing to 1.9 min.", "BoltzTraP2, band interpolation and Boltzmann transport, 4 runs (12 atoms, 6 bands): from 7 s (478 irreducible k-points) to 16 s (1,296 irreducible k-points) on 4 vCPUs (AMD EPYC), summing to 47 s.", "Together these used 34 vCPU-minutes."]}}